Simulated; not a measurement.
{"formula": "Cd2PaNpO8", "space_group": "Cmmm", "property": "Bader charges", "method": {"name": "r²SCAN, with Bader's analysis of the density", "program": "our DFT code", "known_error": "In our tests on over 100 crystals, our DFT code's and VASP's mean charges of an element differed by 0.01 e in the median, and by about 0.3 e at most, in perchlorates, where our DFT code's match a calculation with all the electrons."}, "notes": ["Sites are numbered by element in the order of the structure's list, and are given only where an element's atoms differ by 0.05 e or more.", "A Bader charge is not an oxidation state: in a salt it's usually smaller, and in an alloy it also counts how the atoms share the space.", "Our own script averages the atoms' charges, and gives any maximum of the density on a bond between two like atoms of a non-metal or metalloid to those atoms.", "The values leave out spin–orbit coupling.", "The remaining notes are on the crystal's structure and ground state.", "Few compounds of Pa have been made, so a missing competing phase is likelier than usual.", "Where empty 5f levels set the gap, that in r²SCAN can be far narrower than a hybrid functional's, and we haven't tested it against measurement.", "With spin–orbit coupling a gap in r²SCAN is usually too narrow, so it needn't be nearer the real one than the gap without."], "structure": {"cell": {"a": 6.897, "b": 7.076, "c": 7.082}, "sites": [["Cd", "4k", 0, 0, 0.2485], ["Pa", "2b", 0.5, 0, 0], ["Np", "2c", 0.5, 0, 0.5], ["O", "4g", 0.2083, 0, 0], ["O", "4h", 0.2219, 0, 0.5], ["O", "8n", 0, 0.3199, 0.2693]], "relaxed_in": "r²SCAN", "starting_structure": "a calculated one from the Alexandria database"}, "values": {"mean_charges_e": {"Cd": 1.41, "Pa": 2.96, "Np": 2.93, "O": -1.09}, "charges_of_unlike_sites_e": {"O1": -1.18, "O2": -0.98, "O3": -1.09}, "mean_basin_volumes_Å3": {"Cd": 14.4, "Pa": 16.6, "Np": 13.6, "O": 14.2}}, "ground_state": {"method": "r²SCAN", "program": "our DFT code", "energy_above_hull_meV_per_atom": 56, "magnetic_order": "none"}, "run_times": {"this_property": ["Our DFT code, r²SCAN single point with Bader charges (12 atoms, 216 k-points): 51 s on 4 vCPUs (Intel Xeon)."]}}